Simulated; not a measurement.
{"formula": "SrClF", "space_group": "P4/nmm", "property": "point defect", "of": {"defect": "Tb on Sr's site"}, "method": {"name": "DD-RSH-CAM supercell at one k-point, with the atoms held where r²SCAN left them after a search in PBEsol, and corrected for its size, with the 4f electrons of Tb held in the core, as many as Tb³⁺ has, with a higher spin's energy counted from its closed shell's by a second code", "program": "VASP 6.6.1, with our DFT code for the band gap and the permittivities, our DFT code for the energy of a higher spin against its closed shell, and pydefect 0.10.1 for the correction", "known_error": "This sort of defect wasn't checked systematically, but donors' levels deeper than 0.1 eV were 0.4 eV from measured ones on average, and anion vacancies' 0.2 eV; any level at which the 4f shell of Tb gains or loses an electron is missing, and so is any charge that needs one. None of those checks against measurement had a state whose energy was counted from its closed shell's by a second code, as one is here."}, "notes": ["Charges from +1 to −1 were calculated, in a supercell of 48 atoms whose images lie 10.8 Å apart. There, at one mean-value k-point, away from Γ, VASP relaxed ten defect structures with PBEsol, and then, with r²SCAN, the best at each charge that the defect held. A relaxation stops, often at its first step in the second functional, once it is predicted to gain under 4 meV more in the first or 8 meV in the second, and that gain is counted. One that runs out of steps may have up to 50 meV left. The size correction (after Kumagai and Oba) uses a static permittivity of 8.1.", "VASP then ran DD-RSH-CAM on four of the defect's structures and on the perfect cell, with the atoms held. Those are the states that were stable in r²SCAN or might become so, and the hybrid hasn't tested any other charge. The valence-band top is the perfect cell's highest level, moved by r²SCAN's step from its k-point to the true top, and the gap of 9.4 eV is DD-RSH-CAM's by our DFT code. DD-RSH-CAM's share of exact exchange falls from 100% at short range to 36% at long range, which is the inverse of the crystal's electronic permittivity, and is half way between at 0.3 Å.", "The 4f electrons of Tb are held in the core, so any band edge, level or trapping that they would bring is left out.", "In our tests on seven alkali halides, DD-RSH-CAM's gap was within 0.45 eV of the measured one in five, and 0.8 and 1.3 eV too wide in the two fluorides. So this gap may be too wide, and levels may lie nearer one edge or both than is given.", "The remaining notes are on the crystal's structure and ground state.", "The gap of a halide in r²SCAN is typically 25 to 35% too narrow, by our tests."], "caution": "Some of these results are doubtful; see the notes after them.", "values": {"host_band_gap_eV": 9.41, "stable_charges": [1, 0, -1], "further_charges_may_be_stable": true, "transition_levels": [{"charges": "+1/0", "above_valence_band_eV": 7.96, "below_conduction_band_eV": 1.46}, {"charges": "0/-1", "above_valence_band_eV": 9.12, "below_conduction_band_eV": 0.3}]}, "structure": {"origin_choice": 2, "cell": {"a": 4.124, "c": 6.98}, "sites": [["Sr", "2c", 0.25, 0.25, 0.2002], ["Cl", "2c", 0.25, 0.25, 0.6453], ["F", "2a", 0.75, 0.25, 0]], "relaxed_in": "r²SCAN", "starting_structure": "a measured one from the Crystallography Open Database"}, "ground_state": {"method": "r²SCAN", "program": "our DFT code", "energy_above_hull_meV_per_atom": 0, "magnetic_order": "none"}, "notes_on_the_results": {"notes": ["As the Fermi level rises through the gap, the defect's charge goes from +1 to 0, then −1. (+1/0) lies 7.96 eV above the valence-band top and 1.46 eV below the conduction-band bottom. (0/−1) lies 9.12 eV above the valence-band top and 0.30 eV below the conduction-band bottom.", "Counting from the valence-band top, the study from r²SCAN's energies, in HSE06's gap of 7.4 eV, has (+1/0) at 6.00 eV. That puts (+1/0) 1.36 eV below HSE06's conduction-band bottom. That study's energy at a charge of 0 isn't plain r²SCAN's, whose self-interaction tends to spread a carrier. The trapped electron's energy is taken from its orbital, as calculated in the same structure without that carrier. Not all of that study's levels are settled.", "At a charge of +1, it has 4 F at 2.27 Å and 5 Cl at 3.00 to 3.07 Å, where Sr had 4 F at 2.49 Å and 5 Cl at 3.11 Å. At a charge of 0, with one unpaired electron and 94% of the atoms' spin on one Tb, it has 4 F at 2.33 Å and 4 Cl at 3.11 Å, where Sr had 4 F at 2.49 Å and 5 Cl at 3.11 Å (of which 1 Cl is now 3.63 Å away), and lies 0.3 Å off the site. At a charge of −1, with two unpaired electrons and 53% of the atoms' spin on one Tb, it has 3 F at 2.35 to 2.83 Å and 3 Cl at 2.85 to 3.02 Å, where Sr had 4 F at 2.49 Å and 5 Cl at 3.11 Å (of which 2 Cl are now 3.42 Å away and 1 F is now 3.13 Å away), and lies 0.6 Å off the site.", "Where a closed shell's last filled and first empty orbitals lay close in energy and were at least partly localised, our DFT code relaxed it in r²SCAN both without spin and as a triplet. For the charge of −1, where they lay 0.78 eV apart, the triplet lies 0.06 eV higher than the closed shell. So the spin at −1 is unsure in r²SCAN. Our DFT code then ran DD-RSH-CAM on both spins, each held at its own structure in r²SCAN. The higher spin's energy is VASP's for the closed shell plus our DFT code's difference, and its atoms' spins are our DFT code's, by Hirshfeld's partition. In DD-RSH-CAM the triplet at −1 is 0.23 eV lower than the closed shell, and takes its place. No state with opposed spins and no net moment was sought.", "With self-interaction taken out, the study in r²SCAN traps an electron 1.36 eV from the conduction-band bottom, at a charge of 0. Methods can differ by half an eV or more on such a carrier, even on one structure.", "Each charge's spin was chosen at a k-point that splits degenerate levels, and in PBEsol unless another came close there or a triplet was run as above, so a higher one may be the true one. Only the nearest neighbours are listed, so longer bonds may be left out.", "No starting structure put a second electron into the first one's distortion, so a state with two may lie lower than any here, which would deepen its level or add one."]}, "run_times": {"this_property": ["Our DFT code, r²SCAN DFPT permittivity and Born charges with their ground state (6 atoms, 72 k-points, further k-points of its own for the field's response): 10 s on 4 vCPUs (AMD EPYC).", "Our DFT code, RPA@r²SCAN dielectric matrix at one q-point with its ground state (6 atoms, 4 k-points, 1,065 empty bands, 150 eV screening cutoff): 6 s on 16 vCPUs (AMD EPYC).", "Our DFT code, DD-RSH-CAM single point (6 atoms, 75 k-points): 10 s on 16 vCPUs (Intel Xeon).", "Our DFT code, r²SCAN single point (6 atoms, 72 k-points): 8 s on 4 vCPUs (Intel Xeon).", "Our DFT code, HSE06 single point (6 atoms, 75 k-points): 8 s on 16 vCPUs (Intel Xeon).", "Our DFT code, r²SCAN single point with band energies (6 atoms, 245 k-points, bands at 4 k-points): 9 s on 4 vCPUs (Intel Xeon).", "Our DFT code, r²SCAN DFPT Γ-point phonons, permittivity and Born charges with their ground state (6 atoms, 72 k-points, further k-points of its own for the field's response): 15 s on 4 vCPUs (AMD EPYC).", "pydefect, finite-size charge corrections, 20 runs: 2 to 4 s each on 4 vCPUs (AMD EPYC), summing to 50 s.", "Our DFT code, r²SCAN relaxation of a supercell's atoms, to compare its spins, 2 runs (48 atoms, 1 k-point): 2.0 min (2 steps) and 12 min (spin-polarised, 7 steps) on 4 vCPUs (Intel Xeon).", "Our DFT code, DD-RSH-CAM single point of a supercell, to compare its spins, 2 runs (48 atoms, 1 k-point): 5.8 min and 15 min (spin-polarised) on 4 vCPUs (Intel Xeon).", "Its runs, timed or not, include those on the perfect crystal, and the semilocal search for the defect's structures."]}}